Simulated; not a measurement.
{"formula": "LaCuMgTe3", "space_group": "P2_1/m", "property": "Bader charges", "method": {"name": "r²SCAN+rVV10, with Bader's analysis of the density", "program": "our DFT code", "known_error": "In our tests on over 100 crystals, our DFT code's and VASP's mean charges of an element differed by 0.01 e in the median, and by about 0.3 e at most, in perchlorates, where our DFT code's match a calculation with all the electrons."}, "notes": ["Sites are numbered by element in the order of the structure's list, and are given only where an element's atoms differ by 0.05 e or more.", "A Bader charge is not an oxidation state: in a salt it's usually smaller, and in an alloy it also counts how the atoms share the space.", "Our own script averages the atoms' charges, and gives any maximum of the density on a bond between two like atoms of a non-metal or metalloid to those atoms.", "The values leave out spin–orbit coupling.", "The remaining notes are on the crystal's structure and ground state.", "r²SCAN+rVV10 puts Cu's and Ag's filled d levels too high, so such a compound's gap is typically 0.6 to 1.1 eV too narrow, and can close.", "With spin–orbit coupling a gap in r²SCAN+rVV10 is usually too narrow, so it needn't be nearer the real one than the gap without."], "values": {"mean_charges_e": {"La": 1.7, "Cu": 0.12, "Mg": 1.65, "Te": -1.16}, "charges_of_unlike_sites_e": {"Te1": -1.21, "Te2": -1.4, "Te3": -0.85}, "mean_basin_volumes_Å3": {"La": 23.2, "Cu": 14.5, "Mg": 6.6, "Te": 41.1}}, "structure": {"cell": {"a": 8.638, "b": 4.252, "c": 9.331, "beta": 102.18}, "sites": [["La", "2e", 0.1776, 0.25, 0.2485], ["Cu", "2e", 0.0659, 0.25, 0.569], ["Mg", "2e", 0.6574, 0.25, 0.1527], ["Te", "2e", 0.1039, 0.25, 0.8621], ["Te", "2e", 0.5749, 0.25, 0.8388], ["Te", "2e", 0.7589, 0.25, 0.4748]], "relaxed_in": "r²SCAN+rVV10", "starting_structure": "a calculated one from the Alexandria database"}, "ground_state": {"method": "r²SCAN+rVV10", "program": "our DFT code", "energy_above_hull_meV_per_atom": 29, "magnetic_order": "none"}, "run_times": {"this_property": ["Our DFT code, r²SCAN+rVV10 single point with Bader charges (12 atoms, 120 k-points): 23 s on 16 vCPUs (AMD EPYC)."]}}